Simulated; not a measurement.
{"material": "Imm2 Cu₂SnTe₃(101) on Fm-3m Co(111)", "family": "joints between two conductors", "design": {"substrate": "Co Fm-3m", "film": "Cu2SnTe3", "fit": 1}, "method": "One abrupt interface between two stoichiometric slabs in vacuum, at 0 K, with the film strained to the substrate. Indices are on the axes of each space group's standard setting. Each crystal was relaxed beforehand in r²SCAN+rVV10 in VASP. The learned potential PET-MAD ranked its faces and endings, and with D3 chose the arrangement, and but for magnetic metals and some other magnets set the film's thinning and inner displacements and each slab's far face, which DFT holds as they are. r²SCAN+rVV10 in our DFT code (PAW, 480 eV, dipole correction) relaxed up to 6 Å on each side of the interface, and the same atoms of each slab alone, for up to three pairs of endings. The values are those of the pair with the highest work of separation less the cost of its two cuts, which is the potential's less what the bare slabs gain in DFT.", "check_against_measurements": {"summary": "The works were compared with published values for 30 pairs. The 6 pairs of solid elements, whose values rest on estimated surface energies, were 0.27 J/m² off (root mean square), but the 24 of a metal on a carbide, nitride or boride, mostly measured as liquid drops and then raised by 28% (the median by which the solid metals' calculated surface energies exceed their liquids' measured surface tensions), were 1.3 J/m² too high on average, and their differences hardly beat predicting none (1.15 against 1.26 J/m²). The work functions of 41 faces, nearly all of elements, were 0.31 eV off, and 0.11 eV too low on average. Works between other compounds, and the distance, are unchecked. About a fifth of the library was added after this comparison: most of its magnets, ordered alloys and semimetals, every crystal of over 24 atoms, and those with Pr, Nd or a noble gas.", "properties": {"work of separation": {"bar": "missed, with an error in a change of 1.18 J/m², against a bar of 0.45 and 1.44 for predicting no change", "least_change_taken_as_resolved": "1.45 J/m²"}, "contact potential": {"bar": "missed, with an error in a change of 0.41 eV, against a bar of 0.30 and 0.82 for predicting no change", "least_change_taken_as_resolved": "0.45 eV"}}}, "warnings": ["Nothing tests how far the two crystals would react in time, or whether this interface could be grown. Other faces, endings or oxygen contents can give very different values."], "caution": "Some of these results are doubtful; see the notes after them.", "substrate": {"formula": "Co", "space_group": "Fm-3m", "lattice_lengths_A": [3.502, 3.502, 3.502], "face": "(111)", "cells_in_the_ending": 1, "outer_planes_before_relaxing": "Co, Co at 2.0 Å", "bare_work_function_eV": 5.19}, "film": {"formula": "Cu2SnTe3", "space_group": "Imm2", "lattice_lengths_A": [4.349, 12.919, 6.039], "face": "(101)", "cells_in_the_ending": 1, "outer_planes_before_relaxing": "Cu₂Sn, Te₃ at 0.9 Å", "on_the_relaxed_bare_face": "each element's outermost atom lies at a depth of 0.0 Å for Sn, 1.3 Å for Cu and 1.3 Å for Te", "note": "The lattice lengths are the unstrained crystal's, and the bare levels the strained film's.", "bare_work_function_eV": 4.42}, "fit": "1 cell of Cu₂SnTe₃(101) on 9 of Co(111), with [1-1-1] along [10-1], in 47.8 Å² and 78 atoms; the film is strained by −0.2% and −0.4% in the plane and +0.4% along its normal", "values": {"work_of_separation_J_per_m2": 1.88, "shortest_distance_across_A": 2.46, "contact_potential_eV": -0.78}, "standard_errors": {}, "definitions": {"work_of_separation_J_per_m2": "The energy to part the interface into two relaxed slabs, with the film still strained.", "shortest_distance_across_A": "The shortest distance between an atom of the substrate and one of the film.", "contact_potential_eV": "The film's work function less the substrate's, on the bare faces that join."}, "search": ["the learned potential PET-MAD, with D3's dispersion, relaxed 32 placings, and has a work of separation of 2.19 J/m² for this one", "Cu₂SnTe₃ ends, before relaxing and in one cell of its face, in Cu₂Sn, Te₃ at 0.9 Å", "the potential has no spin, and was given Ni in place of Co", "in the search, ferromagnetic Co kept its bulk's structure throughout"], "other_endings": [], "bonding": "shortest distance across 2.46 Å (Cu–Co, the film's atom first); contacts within 1.17 times their covalent radii and 0.7 Å of both atoms' shortest: Cu–Co 12.6 per nm² at 2.46–2.64 Å, Sn–Co 6.3 per nm² at 2.53–2.76 Å, Te–Co 6.3 per nm² at 2.58–2.72 Å", "structure": {"cell_A": [[7.429, 0.0, 0.0], [-3.715, 6.434, 0.0], [0.0, 0.0, 38.4]], "symbols": "Co Co Co Co Co Co Co Co Co Co Co Co Co Co Co Co Co Co Co Co Co Co Co Co Co Co Co Co Co Co Co Co Co Co Co Co Co Co Co Co Co Co Co Co Co Co Co Co Co Co Co Co Co Co Te Te Te Sn Cu Cu Te Te Te Sn Cu Cu Te Te Te Sn Cu Cu Te Te Te Sn Cu Cu", "substrate_atoms": 54, "positions_from_the_learned_potential_A": [[1.24, 0.71, 7.29], [0.0, 1.43, 9.31], [0.0, 0.0, 11.33], [1.24, 0.71, 13.35], [-0.0, 1.43, 15.38], [0.0, 0.0, 17.4], [-0.0, 2.86, 7.29], [-1.24, 3.57, 9.31], [-1.24, 2.14, 11.33], [0.0, 2.86, 13.35], [-1.24, 3.57, 15.38], [-1.24, 2.14, 17.4], [-1.24, 5.0, 7.29], [-2.48, 5.72, 9.31], [-2.48, 4.29, 11.33], [-1.24, 5.0, 13.35], [-2.48, 5.72, 15.38], [-2.48, 4.29, 17.4], [3.71, 0.71, 7.29], [2.48, 1.43, 9.31], [2.48, -0.0, 11.33], [3.71, 0.71, 13.35], [2.48, 1.43, 15.38], [2.48, -0.0, 17.4], [2.48, 2.86, 7.29], [1.24, 3.57, 9.31], [1.24, 2.14, 11.33], [2.48, 2.86, 13.35], [1.24, 3.57, 15.38], [1.24, 2.14, 17.4], [1.24, 5.0, 7.29], [0.0, 5.72, 9.31], [0.0, 4.29, 11.33], [1.24, 5.0, 13.35], [0.0, 5.72, 15.38], [0.0, 4.29, 17.4], [6.19, 0.71, 7.29], [4.95, 1.43, 9.31], [4.95, -0.0, 11.33], [6.19, 0.71, 13.35], [4.95, 1.43, 15.38], [4.95, -0.0, 17.4], [4.95, 2.86, 7.29], [3.71, 3.57, 9.31], [3.71, 2.14, 11.33], [4.95, 2.86, 13.35], [3.71, 3.57, 15.38], [3.71, 2.14, 17.4], [3.71, 5.0, 7.29], [2.48, 5.72, 9.31], [2.48, 4.29, 11.33], [3.71, 5.0, 13.35], [2.48, 5.72, 15.38], [2.48, 4.29, 17.4], [1.18, 0.28, 31.11], [4.64, 2.57, 31.11], [1.19, 4.87, 31.11], [-0.14, 2.58, 30.32], [3.57, 0.42, 30.19], [3.58, 4.71, 30.19], [3.68, 4.56, 27.62], [3.39, 0.42, 27.62], [-0.05, 2.72, 27.42], [6.01, 0.35, 26.72], [-1.41, 4.78, 26.64], [2.41, 2.57, 26.66], [2.41, 2.38, 24.11], [-1.58, 4.66, 24.09], [6.06, 0.46, 23.87], [0.99, 4.51, 22.84], [4.76, 2.56, 23.18], [1.11, 0.37, 23.25], [1.31, 0.33, 20.69], [4.64, 2.75, 20.61], [1.29, 5.15, 19.5], [-0.13, 2.5, 19.53], [3.46, 0.86, 19.41], [3.88, 4.91, 19.42]], "relaxed_positions_A": [[1.24, 0.71, 7.29], [0.0, 1.43, 9.31], [0.0, 0.0, 11.33], [1.24, 0.71, 13.34], [0.01, 1.41, 15.36], [-0.01, -0.0, 17.39], [0.0, 2.86, 7.29], [-1.24, 3.57, 9.31], [-1.24, 2.14, 11.33], [0.0, 2.86, 13.34], [-1.23, 3.57, 15.35], [-1.25, 2.12, 17.26], [-1.24, 5.0, 7.29], [-2.48, 5.72, 9.31], [-2.48, 4.29, 11.33], [-1.24, 5.01, 13.34], [-2.49, 5.71, 15.38], [-2.45, 4.27, 17.3], [3.71, 0.71, 7.29], [2.48, 1.43, 9.31], [2.48, 0.0, 11.33], [3.71, 0.71, 13.34], [2.48, 1.41, 15.38], [2.45, -0.03, 17.36], [2.48, 2.86, 7.29], [1.24, 3.57, 9.31], [1.24, 2.14, 11.33], [2.48, 2.86, 13.34], [1.25, 3.57, 15.39], [1.27, 2.11, 17.33], [1.24, 5.0, 7.29], [0.0, 5.72, 9.31], [0.0, 4.29, 11.33], [1.24, 5.0, 13.35], [-0.0, 5.7, 15.41], [0.01, 4.25, 17.38], [6.19, 0.71, 7.29], [4.95, 1.43, 9.31], [4.95, 0.0, 11.33], [6.19, 0.71, 13.34], [4.94, 1.42, 15.35], [4.9, 0.04, 17.37], [4.95, 2.86, 7.29], [3.71, 3.57, 9.31], [3.71, 2.14, 11.33], [4.95, 2.86, 13.34], [3.71, 3.58, 15.37], [3.72, 2.16, 17.32], [3.71, 5.0, 7.29], [2.48, 5.72, 9.31], [2.48, 4.29, 11.33], [3.71, 5.0, 13.35], [2.47, 5.72, 15.41], [2.51, 4.29, 17.38], [1.18, 0.29, 31.13], [4.64, 2.57, 31.12], [1.18, 4.88, 31.13], [-0.14, 2.58, 30.34], [3.57, 0.43, 30.21], [3.57, 4.72, 30.21], [3.67, 4.56, 27.64], [3.39, 0.43, 27.64], [-0.06, 2.73, 27.44], [6.01, 0.35, 26.74], [-1.42, 4.79, 26.66], [2.4, 2.58, 26.68], [2.4, 2.38, 24.13], [-1.59, 4.66, 24.11], [6.06, 0.45, 23.88], [0.98, 4.51, 22.88], [4.75, 2.55, 23.23], [1.12, 0.38, 23.26], [1.31, 0.41, 20.7], [4.63, 2.78, 20.69], [1.32, 5.15, 19.59], [-0.21, 2.53, 19.54], [3.47, 0.89, 19.42], [3.95, 4.92, 19.43]], "largest_force_eV_per_A": 0.074}, "notes_on_the_results": {"warnings": ["Cu₂SnTe₃ has few states at its Fermi level, which its faces, strain or doping can therefore move, and it's calculated without spin–orbit coupling."]}, "run_times": ["structure search with the learned potential PET-MAD and D3 (78 atoms): 99 s on 16 vCPUs (AMD EPYC).", "r²SCAN+rVV10 relaxation of a slab in our DFT code, 3 runs (24 to 78 atoms): 43 to 2,535 s each on 16 vCPUs (AMD EPYC, Intel Xeon).", "r²SCAN+rVV10 single point of a slab in our DFT code (78 atoms): 765 s on 60 vCPUs (Intel Xeon).", "r²SCAN+rVV10 single point of a slab in our DFT code, 2 runs (24 to 54 atoms): 63 to 86 s each on 16 vCPUs (AMD EPYC)."]}